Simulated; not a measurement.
{"formula": "CdBeTe2", "space_group": "I-42d", "property": "refractive index and optical absorption", "method": {"name": "r²SCAN+rVV10 by independent particles, moved to HSE06's gap, without excitons, local fields, phonons or spin–orbit coupling", "program": "dft", "known_error": "In our tests on 54 crystals with direct gaps over 1.2 eV, it missed the refractive index measured below the gap by 3% on average, while Abbe numbers were about a quarter too high, and absorption near the edge was often only half the measured."}, "notes": ["The onsets share the error of HSE06's gap. In our tests on 150 semiconductors to which it gave 1 to 4 eV, HSE06 missed the measured gap by 0.3 eV on average, and was up to about 1 eV too narrow in ionic ones.", "The remaining notes are on the crystal's structure and ground state.", "The gap in r²SCAN+rVV10 is typically 20 to 30% too narrow, by our tests.", "With spin–orbit coupling a gap in r²SCAN+rVV10 is usually too narrow, so it needn't be nearer the real one than the gap without."], "caution": "Some of these results are doubtful; see the notes after them.", "values": {"refractive_index_at_long_wavelengths": 2.68, "electronic_permittivity": 7.2, "refractive_index_at_589_nm": 2.92, "refractive_index_at_589_nm_by_polarisation": {"across c": 2.95, "along c": 2.85}, "birefringence_at_long_wavelengths": 0.082, "birefringence_at_589_nm": 0.105, "abbe_number": null, "onset_of_direct_absorption_at_1_per_μm_eV": 2.81, "onset_above_band_gap_eV": 0.07, "onset_of_direct_absorption_at_10_per_μm_eV": 3.46, "direct_absorption_at_589_nm_per_μm": 0, "efficiency_of_an_ideal_solar_cell_0.5_μm_thick_by_direct_absorption_percent": 6.9}, "structure": {"cell": {"a": 6.14, "c": 11.779}, "sites": [["Cd", "4a", 0, 0, 0], ["Be", "4b", 0, 0, 0.5], ["Te", "8d", 0.3003, 0.25, 0.125]], "relaxed_in": "r²SCAN+rVV10", "starting_structure": "a calculated one from the Alexandria database"}, "ground_state": {"method": "r²SCAN+rVV10", "program": "dft", "energy_above_hull_meV_per_atom": 18, "magnetic_order": "none"}, "notes_on_the_results": {"notes": ["Every transition is moved up by 0.39 eV, which makes the least direct gap 2.73 eV, as in HSE06. That is also its band gap.", "The transition across r²SCAN+rVV10's least direct gap, at Γ, is allowed: its Kane energy 2|p|²/m is 3.9 eV, as a mean over polarisations (0.00 across c and 12 along c). That is summed over the 2 transitions within about 0.03 eV of the lowest. Another strong transition lies only 0.05 eV higher, and isn't counted.", "The polarisations' onsets lie close together: their spread, from where one reaches 1 per μm to where all do, is 0.04 eV.", "Up to 10 eV, the mean ε₂, smoothed, has peaks of 14 at 4.7 eV and 14 at 5.7 eV.", "The mean index rises by 0.2191 from 656 to 486 nm, for an Abbe number of 8.8, which doesn't count, since the crystal absorbs at or near those wavelengths.", "Sunlight (AM1.5G) offers 3.7 mA/cm² above the band gap of 2.73 eV, of which a film 500 nm thick on a mirror, with no reflection at its front, absorbs 3.1. With only the radiative loss of a perfect absorber with that gap, a film's efficiency would be 6.9%.", "Spin–orbit coupling, which is left out, narrows the least direct gap by 0.29 eV, and may move the onsets by as much."]}, "run_times": {"this_property": ["HSE06 single point with band energies (8 atoms, 75 k-points, bands at 3 k-points): 87 s on 16 vCPUs (Intel Xeon).", "r²SCAN+rVV10 single point with independent-particle optics, 2 runs (8 atoms, 75 k-points): 28 s (1 k-point for the optics, 16 empty bands) and 2.0 min (41 empty bands) on 4 vCPUs.", "Together these used 33 vCPU-minutes."]}}